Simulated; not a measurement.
{"title": "On α-AlF₃(01-12) at its sixfold site, one Al atom takes 2 CF₃COO in exchange for the surface's halide", "sort": "ligand exchange", "process": "A model of a step in thermal atomic layer etching. Materials and reagents are varied systematically, so this pair needn't be a known or workable etch.", "surface": "α-AlF₃(01-12) at its sixfold site. The reacting atom is one of the top Al atoms, chosen for its bonds to F. It starts with 6 F as neighbours, of which 1 F is terminal.", "notation": "Each energy is that of its equation's right side less the left, so it's negative where energy is released. What isn't in square brackets is a gas.", "series": [{"series": "On fluorides and fluorinated surfaces, a metal atom takes 2 CF₃COO in exchange for the surface's halide", "what_changes": "the surface", "here": "α-AlF₃(01-12) at its sixfold site"}, {"series": "On surfaces of AlF₃, a metal atom takes 2 CF₃COO in exchange for the surface's halide", "what_changes": "the face or the site", "here": "α-AlF₃(01-12) at its sixfold site"}, {"series": "On α-AlF₃(01-12) at its sixfold site, one Al atom takes 2 of an anionic ligand in exchange for the surface's halide", "what_changes": "the ligand", "here": "CF₃COO"}, {"series": "On α-AlF₃(01-12) at its sixfold site, one Al atom takes one CF₃COO after another", "what_changes": "their number", "here": 2}], "method": {"slab": "The slab was cut from the crystal, at r²SCAN+rVV10's lattice, as a stoichiometric and nonpolar one whose ending the learned potential PET-MAD chose. Both its sides were relaxed in r²SCAN+rVV10 before its lowest atoms were held. For this record DFT relaxed all but the 56 held atoms of the slab's 192 (Al₄₈F₁₄₄), in a periodic cell of 13.87 by 13.87 Å at 88° (1.92 nm²) that is 30 Å high.", "dft": "Plane-wave PAW DFT in our DFT code, with a cutoff of 570 eV (around which the plane waves fade out), the Γ point alone, Gaussian smearing of 0.02 eV and a dipole correction. Each gas is one molecule in a box, at the same cutoff. Structures were converged on r²SCAN+rVV10's own forces, to 0.03 eV/Å unless a doubt says otherwise, by our optimiser, in which a learned potential only chooses the next point. Each energy is then a single point with a search for lower electronic states, magnetic ones included. The values in HSE06-D3(BJ), rev-vdW-DF2, RPBE and ωB97M-V are such single points on r²SCAN+rVV10's structures, and not those methods' own minima or saddles. RPBE has no dispersion term, so can put a state that dispersion binds, as it does a large adsorbed molecule, far too high.", "search": "Each changed surface was searched with the potential PET-MAD-S 1.6, learned from r²SCAN without spin, with D3(BJ) added, in 144 to 480 relaxations from random starts, short hot dynamics, ligands placed anew and hops of anions. Only forms in which every ligand is whole and bonded to the reacting atom, and no other metal atom has moved by over 1.6 Å, were counted. Those counts include a deeper search, from new starts and with more moves of anions, for the surface with 2 CF₃COO on its Al atom and 2 F fewer and the surface without its Al atom and 3 F. For the surface without its Al atom and 3 F, with its other metal atoms free to change sites, DFT also relaxed a form that was found from another start. The vacancy was also searched without the limit on moves. More starts were then made from these states' forms and their relatives' (with other ligands, or more or fewer, on this slab or a like one), and most were first relaxed and ranked with a second learned potential. Such a start led DFT to the given form of [the surface without its Al atom and 3 F, with its other metal atoms free to change sites]. This record's counts and times leave out that ranking, and the starts that weren't kept. Molecules' shapes and spins were searched with the learned potential OrbMol-v2. DFT relaxed the lowest one or few of each, and its own lowest is given. A lower form may exist.", "crystal": "The bulk crystal is AlF₃ in the space group R-3c, relaxed in r²SCAN+rVV10, with a 5×5×5 mesh of k-points."}, "known_errors": ["This sort missed our check against the temperatures at which chlorosilanes and TiCl₄ begin to etch fluoride powders, which tests only an order. Over 17 cases, the energy of an atom's whole removal from one flat face in r²SCAN+rVV10 put 28 of 38 like pairs (74%) in the measured order, where the mark was 75% and chance gives 50%. Those cases rest on seven slabs, and no other ligand or sort of surface was tested.", "A search with twice the effort and another seed led DFT to a form of one of the changed surfaces over 0.1 eV lower in 11 of 46 repeated cases (by up to 1.33 eV). Those repeats were made without any deeper search. On halides, slabs with 1.5 to 2.1 times the atoms changed 12 cases' energies by 0.076 eV on average (2.1% of their mean size), and by at most 0.22. VASP, on the same structures and where it found the same total moments, changed 26 cases' energies by 0.035 eV on average (1.3% of their mean size), and by at most 0.18. A finer k-mesh changed 24 cases' energies by 0.007 eV on average (0.2% of their mean size), and by at most 0.08.", "With two or more ligands on the atom, one search alone can miss a far lower form. ", "Molecules and crystals passed our check of the changes between like cases, against measured or tabulated enthalpies, which include the vibrations that these energies lack. r²SCAN+rVV10's mean errors, with their shares of the enthalpies' mean size, were 0.17 eV (5%) for 19 sublimations of halides, 0.10 eV (9%) for 13 gaseous dimers and adducts, 0.31 eV (33%) for 9 gas reactions that each exchange two to four F for Cl (half of it from InF₃ alone) and 0.33 eV (35%) for 4 reactions that form gaseous acetylacetonates. In the first two groups its values mostly lie above the enthalpies. On r²SCAN+rVV10's structures the four shares were 4, 8, 50 and 52% in HSE06-D3(BJ); 11, 10, 39 and 46% in rev-vdW-DF2; 43, 42, 41 and 53% in RPBE; 4, 5, 35 and 24% in ωB97M-V.", "Energies are electronic ones, extrapolated to no smearing, with no zero-point, thermal or entropy terms and no spin–orbit coupling. They hold for this slab and coverage, and the slab's size wasn't varied for this case.", "These are differences between minima. No barrier was calculated, nor any decomposition of the ligands, and each gas is the one written molecule, though some would condense or form larger ones."], "values": [{"quantity": "energy to take up the last ligand from its acid", "definition": "[the surface with 1 CF₃COO on its Al atom and 1 F fewer] + CF₃COOH → [the surface with 2 CF₃COO on its Al atom and 2 F fewer] + HF", "eV": {"r²SCAN+rVV10": -0.09, "HSE06-D3(BJ)": 0.11, "rev-vdW-DF2": 0.1, "RPBE": 0.96, "ωB97M-V": -0.1}, "agreement": "The 4 methods with dispersion disagree on the sign, and span 0.21 eV. RPBE, without dispersion, has the opposite sign to r²SCAN+rVV10."}, {"quantity": "energy for the atom to leave with its ligands", "definition": "[the surface with 2 CF₃COO on its Al atom and 2 F fewer] → [the surface without its Al atom and 3 F] + AlF(CF₃COO)₂", "eV": {"r²SCAN+rVV10": 6.83, "HSE06-D3(BJ)": 6.11, "rev-vdW-DF2": 5.68, "RPBE": 2.95, "ωB97M-V": 6.64}, "agreement": "The 4 methods with dispersion agree on the sign, and span 1.15 eV, or 17% of r²SCAN+rVV10's value. RPBE, without dispersion, has the same sign as r²SCAN+rVV10."}, {"quantity": "energy for the atom to leave as its plain halide", "definition": "[the starting surface] → [the surface without its Al atom and 3 F] + AlF₃", "eV": {"r²SCAN+rVV10": 5.76, "HSE06-D3(BJ)": 5.3, "rev-vdW-DF2": 4.82, "RPBE": 3.32, "ωB97M-V": 5.52}, "agreement": "The 4 methods with dispersion agree on the sign, and span 0.94 eV, or 16% of r²SCAN+rVV10's value. RPBE, without dispersion, has the same sign as r²SCAN+rVV10."}, {"quantity": "energy of the whole removal from this site", "definition": "[the starting surface] + 2 CF₃COOH → [the surface without its Al atom and 3 F] + AlF(CF₃COO)₂ + 2 HF", "eV": {"r²SCAN+rVV10": 5.67, "HSE06-D3(BJ)": 5.23, "rev-vdW-DF2": 4.86, "RPBE": 3.54, "ωB97M-V": 5.47}, "agreement": "The 4 methods with dispersion agree on the sign, and span 0.81 eV, or 14% of r²SCAN+rVV10's value. RPBE, without dispersion, has the same sign as r²SCAN+rVV10."}, {"quantity": "energy of the vacancy's healing", "definition": "[the surface without its Al atom and 3 F] → [the surface without its Al atom and 3 F, with its other metal atoms free to change sites]", "eV": {"r²SCAN+rVV10": -0.78, "HSE06-D3(BJ)": -0.61, "rev-vdW-DF2": -0.77, "RPBE": -0.86, "ωB97M-V": -0.8}, "agreement": "The 4 methods with dispersion agree on the sign, and span 0.19 eV, or 24% of r²SCAN+rVV10's value. RPBE, without dispersion, has the same sign as r²SCAN+rVV10."}, {"quantity": "energy of the whole removal from the bulk crystal", "definition": "[one Al atom's share of the bulk crystal] + 2 CF₃COOH → AlF(CF₃COO)₂ + 2 HF", "eV": {"r²SCAN+rVV10": 3.34, "HSE06-D3(BJ)": 3.06, "rev-vdW-DF2": 2.88, "RPBE": 2.04, "ωB97M-V": 3.2}, "agreement": "The 4 methods with dispersion agree on the sign, and span 0.46 eV, or 14% of r²SCAN+rVV10's value. RPBE, without dispersion, has the same sign as r²SCAN+rVV10."}], "notes": ["In the search for the surface with 2 CF₃COO on its Al atom and 2 F fewer, the learned potential met a form 1.10 eV below its own lowest, in which a ligand was no longer bonded to the reacting atom, and which DFT didn't calculate. That form was passed over, so the state may be metastable.", "The energies of leaving and removal are to the vacancy at the atom's own site. Adding the energy of healing gives them once its neighbours have moved."], "states": {"about": "All of these are r²SCAN+rVV10's, unless a key names another method. An atom's number is its place in the cell, and a bonded neighbour is any atom within about 1.3 times the sum of the covalent radii. A slab's gap and edges are those of the whole thin slab at its k-points, surface states and underside included, so they aren't the material's own. Where a molecule has no bound empty level, its LUMO is a state of its box. The dipole is the whole cell's, and is positive where its positive end is on top. Numbers differ from state to state. Positions are those of the reacting atom, its ligands and their bonded neighbours, or of the atoms around a vacancy, with the vacuum along +z.", "each": [{"state": "the starting surface", "formula": "Al₄₈F₁₄₄", "bonded_neighbours_Å": {"Al18": "F178 1.66, F65 1.84, F117 1.84, F105 1.85, F104 1.86, F61 1.90"}, "bonds_that_tie_it_to_the_surface_Å": {"Al18": [1.84, 1.84, 1.85, 1.86, 1.9]}, "bader_charges_e": {"Al18": 2.66}, "gap_eV": {"r²SCAN+rVV10": 6.76, "HSE06-D3(BJ)": 8.2}, "band_edges_from_the_vacuum_eV": {"r²SCAN+rVV10": {"highest_filled": -10.18, "lowest_empty": -3.42}, "HSE06-D3(BJ)": {"highest_filled": -11.37, "lowest_empty": -3.17}}, "dipole_e_Å": 0.0, "positions_Å": "Al18 10.82 0.39 14.92; F61 11.07 0.01 13.07; F65 12.62 0.09 15.10; F104 11.20 2.14 14.41; F105 9.06 0.62 14.42; F117 10.52 -1.41 15.13; F178 10.53 0.81 16.50"}, {"state": "the surface with 1 CF₃COO on its Al atom and 1 F fewer", "formula": "Al₄₈C₂O₂F₁₄₆", "bonded_neighbours_Å": {"Al18": "F104 1.79, F65 1.82, F177 1.82, F116 1.84, F61 1.84, O192 1.84"}, "bonds_that_tie_it_to_the_surface_Å": {"Al18": [1.79, 1.82, 1.82, 1.84, 1.84]}, "ligands'_bonds_to_metal_atoms_Å": ["CF₃COO: O192–Al18 1.84, O198–Al16 1.87"], "rise_from_its_starting_place_Å": -0.12, "bader_charges_e": {"Al18": 2.66, "O192": -1.34, "O198": -1.31, "sum over the ligands": -0.85}, "gap_eV": {"r²SCAN+rVV10": 6.1, "HSE06-D3(BJ)": 7.69}, "dipole_e_Å": 0.31}, {"state": "the surface with 2 CF₃COO on its Al atom and 2 F fewer", "formula": "Al₄₈C₄O₄F₁₄₈", "other_starts_relaxed_by_dft_lie_higher_by_eV": [0.0, 0.12, 0.39], "bonded_neighbours_Å": {"Al18": "F176 1.78, F115 1.83, F102 1.84, F103 1.85, O197 1.84, O198 1.92"}, "bonds_that_tie_it_to_the_surface_Å": {"Al18": [1.78, 1.83, 1.84, 1.85]}, "ligands'_bonds_to_metal_atoms_Å": ["CF₃COO: O191–Al17 1.87, O197–Al18 1.84", "CF₃COO: O198–Al18 1.92, O198–Al47 2.10, C199–Al47 2.35, O204–Al47 1.91"], "rise_from_its_starting_place_Å": -0.06, "bader_charges_e": {"Al18": 2.65, "O191": -1.32, "O197": -1.35, "O198": -1.39, "O204": -1.26, "sum over the ligands": -1.71}, "gap_eV": {"r²SCAN+rVV10": 5.44, "HSE06-D3(BJ)": 7.11}, "band_edges_from_the_vacuum_eV": {"r²SCAN+rVV10": {"highest_filled": -9.63, "lowest_empty": -4.19}, "HSE06-D3(BJ)": {"highest_filled": -10.82, "lowest_empty": -3.72}}, "dipole_e_Å": 0.51, "positions_Å": "Al17 7.37 0.38 14.68; Al18 10.72 0.38 14.86; Al47 14.40 0.43 14.62; F102 11.22 2.13 14.62; F103 11.18 0.02 13.10; F115 10.41 -1.40 15.09; F176 9.10 0.71 14.19; O191 7.92 0.23 16.46; C192 8.95 0.59 17.04; C193 8.84 0.85 18.57; F194 9.33 -0.21 19.22; F195 9.55 1.92 18.90; F196 7.58 1.03 18.92; O197 10.10 0.75 16.55; O198 12.51 0.05 15.47; C199 13.20 -0.14 16.56; C200 12.55 -0.54 17.91; F201 12.11 0.58 18.49; F202 11.53 -1.37 17.71; F203 13.44 -1.10 18.69; O204 14.41 0.06 16.50"}, {"state": "CF₃COOH", "formula": "C₂HO₂F₃", "bonded_neighbours_Å": {"H1": "O2 0.97"}, "bader_charges_e": {"H1": 0.61, "O8": -1.18}}, {"state": "HF", "formula": "HF", "bonded_neighbours_Å": {"H1": "F2 0.92"}, "bader_charges_e": {"H1": 0.72, "F2": -0.72}}, {"state": "the surface without its Al atom and 3 F", "formula": "Al₄₇F₁₄₁", "other_starts_relaxed_by_dft_lie_higher_by_eV": [0.15, 0.2, 0.44], "bonded_neighbours_Å": {"F102": "Al17 1.64", "F60": "Al3 1.68", "F101": "Al16 1.64", "F114": "Al28 1.64", "F64": "Al46 1.64", "Al28": "F114 1.64, F96 1.77, F78 1.77, F134 1.78, F180 1.89", "Al16": "F101 1.64, F174 1.75, F99 1.76, F98 1.80, F100 1.91", "Al35": "F90 1.72, F100 1.73, F103 1.73, F145 1.81, F176 1.81"}, "gap_eV": {"r²SCAN+rVV10": 6.41, "HSE06-D3(BJ)": 7.8}, "dipole_e_Å": 0.45, "positions_Å": "Al16 10.98 3.91 14.67; Al28 10.68 -3.07 14.68; Al35 7.49 3.81 14.68; F60 11.13 -0.07 12.99; F64 13.54 -0.17 16.00; F101 11.34 2.49 15.40; F102 8.86 0.47 15.27; F114 10.93 -2.30 16.10"}, {"state": "AlF(CF₃COO)₂", "formula": "AlC₄O₄F₇", "bonded_neighbours_Å": {"Al1": "F2 1.64, O9 1.88, O10 1.88, O16 1.96, O3 1.96, C11 2.23, C4 2.23"}, "bader_charges_e": {"Al1": 2.59, "F2": -0.87, "O3": -1.28, "O9": -1.31, "O10": -1.31, "O16": -1.28}, "homo_lumo_gap_eV": {"r²SCAN+rVV10": 6.07, "HSE06-D3(BJ)": 7.51}, "positions_Å": "Al1 10.27 7.75 8.96; F2 11.50 7.01 8.17; O3 8.75 6.54 8.72; C4 8.23 7.50 8.11; C5 6.83 7.42 7.49; F6 6.04 8.34 8.05; F7 6.30 6.22 7.67; F8 6.91 7.67 6.18; O9 8.89 8.59 8.01; O10 10.22 7.78 10.84; C11 10.81 8.91 10.79; C12 11.16 9.63 12.10; F13 11.95 8.86 12.84; F14 10.03 9.87 12.78; F15 11.77 10.78 11.86; O16 11.09 9.39 9.67"}, {"state": "AlF₃", "formula": "AlF₃", "bonded_neighbours_Å": {"Al1": "F4 1.63, F3 1.63, F2 1.63"}, "bader_charges_e": {"Al1": 2.6, "F4": -0.87}}, {"state": "the surface without its Al atom and 3 F, with its other metal atoms free to change sites", "formula": "Al₄₇F₁₄₁", "other_starts_relaxed_by_dft_lie_higher_by_eV": [0.31, 0.48, 0.61, 0.78, 0.84], "bonded_neighbours_Å": {"F64": "Al46 1.63", "Al46": "F64 1.63, F144 1.77, F167 1.80, F103 1.81, F60 1.89", "F103": "Al16 1.78, Al46 1.81", "F60": "Al3 1.78, Al46 1.89", "F115": "Al28 1.64", "Al47": "F173 1.66, F157 1.76, F78 1.77, F164 1.79, F169 1.84", "Al17": "F149 1.77, F105 1.78, F104 1.82, F143 1.90, F136 1.93, F150 1.97", "Al34": "F177 1.63, F175 1.81, F162 1.82, F180 1.83, F149 1.84"}, "gap_eV": {"r²SCAN+rVV10": 6.68, "HSE06-D3(BJ)": 8.1}, "dipole_e_Å": 0.27}]}, "run_times": ["r²SCAN+rVV10 relaxation in our DFT code, with the learned potential PET-MAD choosing the steps, 16 runs (188 to 204 atoms): 61 to 343 s each on 16 vCPUs (AMD EPYC, AMD EPYC 9755, Intel Xeon).", "r²SCAN+rVV10 single point in our DFT code, with a search for lower electronic states, 16 runs (188 to 204 atoms): 74 to 269 s each on 16 vCPUs (AMD EPYC, AMD EPYC 9755, Intel Xeon 6975P-C).", "search for low forms with the learned potential PET-MAD and D3(BJ), 7 runs (188 to 204 atoms): 2,530 to 7,683 s each on 16 vCPUs (AMD EPYC, Intel Xeon).", "search for low forms with the learned potential PET-MAD and D3(BJ) (192 atoms): 3,108 s on 32 vCPUs (Intel Xeon).", "rev-vdW-DF2 single point in our DFT code, with a search for lower electronic states, 5 runs (188 to 204 atoms): 55 to 167 s each on 16 vCPUs (AMD EPYC, AMD EPYC 9755).", "RPBE single point in our DFT code, with a search for lower electronic states, 5 runs (188 to 204 atoms): 40 to 156 s each on 16 vCPUs (AMD EPYC, AMD EPYC 9755, Intel Xeon).", "HSE06-D3(BJ) single point in our DFT code, with a search for lower electronic states (192 atoms): 16 s on one H200.", "ωB97M-V single point in our DFT code, with a search for lower electronic states (192 atoms): 45 s on one H200.", "HSE06-D3(BJ) single point in our DFT code, with a search for lower electronic states (198 atoms): 1,025 s on 16 vCPUs (Intel Xeon).", "a run of our DFT code that needed more memory (198 atoms): 1,750 s on 16 vCPUs (Intel Xeon).", "ωB97M-V single point in our DFT code, with a search for lower electronic states, 4 runs (188 to 204 atoms): 45 to 55 s each on one H100.", "HSE06-D3(BJ) single point in our DFT code, with a search for lower electronic states, 3 runs (188 to 204 atoms): 20 to 25 s each on one H100.", "search for a molecule's low forms with the learned potential OrbMol-v2, 4 runs (2 to 16 atoms): 16 to 84 s each on 8 vCPUs (AMD EPYC).", "r²SCAN+rVV10 relaxation of a molecule in our DFT code, with the learned potential OrbMol-v2 choosing the steps, 4 runs (2 to 16 atoms): 12 to 33 s each on 16 vCPUs (AMD EPYC).", "r²SCAN+rVV10 single point of a molecule in our DFT code, with a search for lower electronic states, 3 runs (2 to 8 atoms): 29 to 38 s each on 8 vCPUs (AMD EPYC).", "rev-vdW-DF2 single point of a molecule in our DFT code, with a search for lower electronic states, 3 runs (2 to 8 atoms): 18 to 27 s each on 8 vCPUs (AMD EPYC).", "RPBE single point of a molecule in our DFT code, with a search for lower electronic states, 3 runs (2 to 8 atoms): 9 to 14 s each on 8 vCPUs (AMD EPYC).", "HSE06-D3(BJ) single point of a molecule in our DFT code, with a search for lower electronic states (8 atoms): 15 s on one H200.", "ωB97M-V single point of a molecule in our DFT code, with a search for lower electronic states (8 atoms): 19 s on one H200.", "HSE06-D3(BJ) single point of a molecule in our DFT code, with a search for lower electronic states, 2 runs (2 to 4 atoms): 19 to 20 s each on 8 vCPUs (AMD EPYC).", "ωB97M-V single point of a molecule in our DFT code, with a search for lower electronic states, 2 runs (2 to 4 atoms): 63 to 66 s each on 8 vCPUs (AMD EPYC).", "r²SCAN+rVV10 single point of a molecule in our DFT code, with a search for lower electronic states (16 atoms): 55 s on 16 vCPUs (AMD EPYC).", "rev-vdW-DF2 single point of a molecule in our DFT code, with a search for lower electronic states (16 atoms): 49 s on 16 vCPUs (Intel Xeon).", "RPBE single point of a molecule in our DFT code, with a search for lower electronic states (16 atoms): 25 s on 16 vCPUs (AMD EPYC).", "HSE06-D3(BJ) single point of a molecule in our DFT code, with a search for lower electronic states (16 atoms): 80 s on 16 vCPUs (Intel Xeon 6975P-C).", "ωB97M-V single point of a molecule in our DFT code, with a search for lower electronic states (16 atoms): 98 s on 16 vCPUs (AMD EPYC).", "r²SCAN+rVV10 single point of the bulk crystal in our DFT code, with a search for lower electronic states (8 atoms): 4 s on 16 vCPUs (AMD EPYC).", "rev-vdW-DF2 single point of the bulk crystal in our DFT code, with a search for lower electronic states (8 atoms): 4 s on 16 vCPUs (AMD EPYC).", "RPBE single point of the bulk crystal in our DFT code, with a search for lower electronic states (8 atoms): 3 s on 16 vCPUs (AMD EPYC).", "HSE06-D3(BJ) single point of the bulk crystal in our DFT code, with a search for lower electronic states (8 atoms): 42 s on 16 vCPUs (AMD EPYC).", "ωB97M-V single point of the bulk crystal in our DFT code, with a search for lower electronic states (8 atoms): 23 s on one H200."]}